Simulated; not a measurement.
{"step": "Ta(CH3)3Cl2* → Ta(CH3)3Cl* + Cl*", "covered_by": "CH3*, 10 in the cell, or 7.2 a nm²", "face": "Al₃Ta(110)", "about": "Part of a network of reactions for the thermal atomic layer deposition of Al3Ta on itself. The slab was cut from the crystal at rev-vdW-DF2's lattice (a = 3.846, c = 8.550 Å), and is 8.1 Å thick, with its lowest 57% of atoms held and Al outermost. In rev-vdW-DF2 it had the lowest surface energy of 23 endings of 9 low-index faces that aren't polar, each in its smallest cell, at chemical potentials midway between those of the film's equilibria with its two neighbouring solids. In rev-vdW-DF2's tests of this slab with Cl, CO and an adatom, a finer k-mesh than the energies' moved an energy of adsorption by up to 0.01 eV (0.7%), a wider cell (where the site was the same) by 0.01 eV (0.6%), and more held layers by 0.04 eV (2.3%), where the percentages are of those energies' mean size.", "method": "Plane-wave PAW DFT in our DFT code. rev-vdW-DF2 made the structures and vibrations, from starts that learned potentials proposed, and r²SCAN+rVV10, optB88-vdW and RPBE are single points on those structures. optB88-vdW is close kin to rev-vdW-DF2, so their agreement shows little. RPBE has no dispersion, so it binds large fragments too weakly, to the slab and to each other. A star marks what is adsorbed. Energies are electronic, with no zero-point energy unless they say so. PET-MAD ran with D3 dispersion. The slab is Al66Ta18, with its lowest 48 atoms held, in a cell of 1.40 nm² by 30 Å, with a dipole correction. Its k-mesh is 2×2 shifted for structures and 3×3 for energies, which are extrapolated from a Gaussian smearing of 0.2 eV. Each energy had a search for lower electronic states. rev-vdW-DF2's also tested for a magnet, and the other methods have spin only where it found one. In a bond or a structure the slab's atoms are marked (s) and the layer's (l), and z is from the slab's highest atom under the layer alone. Atoms count as bonded within 1.22 times the sum of their covalent radii plus 0.1 Å, and hollows of different stacking aren't told apart. Wavenumbers are with the slab held still, so by the reduced mass the stretch of a bond to one of its atoms is too low, by up to about half where that atom is much the lighter. The layer is held still too, so the stretch of a heavy atom's bond to one of its light atoms can be several times too low. The layer's copies are spectators, and whatever the equation names is added to them. Every structure has that same count, which stay whole on the slab but are arranged anew, and its energy is taken against the layer alone, as its own search arranged it, which needn't be the lowest way. What is added can squeeze the spectators into the rest of a small cell, which can cost more than on a wide face at this coverage. Only a metal atom that is added, bare or in a complex, may bond to spectators, and not if one of its ligands is their like. Any other bond to one counts as another species, and so as another step. Whether such a layer would form, or last at a process's temperature, isn't tested here. Each reactant and product is at its lowest found, in a cell of its own with the whole layer. But Ta(CH3)3Cl2* was sought by landing the free molecule, so a lower form may lie behind a barrier. A path may pass through such a form, and the values still count from the given one.", "the_layer_alone_in_rev-vdW-DF2": {"copies_by_their_bonds": {"C to 1 Al": 9, "C to 1 Al and 1 Ta; H to 1 Ta": 1}}, "search": "The learned potential PET-MAD began 18 scans and 40 guesses with the bonds half made, tried tops in 96 further arrangements of the spectators, and refined the lowest. DFT tried 2 of its lowest paths, and a lower one may exist. Moves between sites, of the spectators too, are taken to be faster than the step.", "known_errors": ["Against 15 barriers of small molecules on Ru, Rh, Ir and NiAl, derived from measurements (three are those of functionals that match molecular beams, one of them RPBE), the mean absolute error was 0.41 eV (46% of the mean size) in rev-vdW-DF2, 0.50 (55%) in r²SCAN+rVV10, 0.35 (39%) in optB88-vdW and 0.16 (18%) in RPBE. On average rev-vdW-DF2 put the 7 from the gas 0.56 eV (77%) too low, the 5 splittings on the surface 0.29 eV (31%) too low and the 3 recombinations 0.28 eV (22%) too high. In rev-vdW-DF2, 29 differences between them of over 0.2 eV (0.87 on average) were 58% off, and 86% had the right sign. So rev-vdW-DF2 missed our pass mark (0.2 eV and 25%, with differences under 50% off and 85% right in sign). RPBE met it. Trends between faces are barely tested. No measured case had a halogen, a precursor or a large ligand, or was on Mo or a silicide.", "In all 26 whole reactions that were checked against tabulated enthalpies (of metal halides, carbonyls and RuO₄), all four methods put the way from the gaseous precursor to the film too far uphill, by a mean 1.6 to 1.9 eV a molecule (47% to 57% of the mean size). Their spread doesn't show this error, and how it's shared among the steps is unknown.", "That check is of clean faces. Among spectators only two values were checked, water's binding among O on Ru and CO's barrier to burning among O on Rh (with 0.44 of a layer, against the measured 0.5), and the mean absolute error was 0.18 eV (20% of the mean size) in rev-vdW-DF2, 0.33 (37%) in r²SCAN+rVV10, 0.18 (21%) in optB88-vdW and 0.27 (30%) in RPBE. These are too few for a pass.", "A lower arrangement may exist. A fragment that is no step's reactant has seldom had such a start.", "Of 161 random states and tops on covered faces, a search twice as long from another seed found one lower by over 0.1 eV for 29 (18%), by 1.12 eV at most, and only a higher one for 25. It found one for 1 of the 2 that had none.", "In 14 random cases with no spin in the narrower cells, VASP's r²SCAN+rVV10 gave the saddles' heights over their two ends within 0.008 eV of this program's on average (1.0% of their mean size), and 0.04 eV at worst."], "outcome": "On the lowest proposed path DFT couldn't converge this step's saddle, so the barrier is only an estimate, which may be too high or too low. The top is no stationary point: DFT relaxed it with its reacting coordinates held where PET-MAD's path was highest, and with springs on any other bond within the adsorbate that was about to part. Its distances from the slab were held too, as a first relaxation slid away from that point or was otherwise unsound. ", "top_above_the_reactants_eV": {"clean": {"rev-vdW-DF2": 0.26, "r²SCAN+rVV10": 0.36, "optB88-vdW": 0.23, "RPBE": 0.6}}, "top_above_the_free_molecule_eV": {"clean": {"rev-vdW-DF2": -0.31, "r²SCAN+rVV10": -0.21, "optB88-vdW": -0.43, "RPBE": 0.79}}, "in_rev-vdW-DF2": {"apart": {"Ta(CH3)3Cl2*": "it lies clear of the slab"}, "at_the_top": {"bonds_to_the_slab_Å": {"Cl15–Al(s)": [2.28]}, "own_bonds_Å": {"Ta1–C2": 2.12, "Ta1–C6": 2.12, "Ta1–C10": 2.1, "Ta1–Cl14": 2.27}, "bader_charge_e": -0.39, "bader_charges_e": {"Ta1": 2.13, "C2": -0.48, "C6": -0.47, "C10": -0.47, "Cl14": -0.53, "Cl15": -0.8}, "work_function_eV": {"the_layer_alone": 4.8, "with_it": 3.76}, "moment_of_the_cell_μB": 0.45, "wavenumbers_cm-1": "44i 16 35 44 59 70 89 97 121 134 142 177 192 215 233 260 268 374 391 464 498 505 538 545 554 575 658 1153 1154 1163 1343 1345 1350 1355 1358 1361 2876 2889 2898 2954 2970 2972 2981 2990 3017", "to_the_nearest_spectators_Å": ["H9–H(l) 2.11", "H9–H(l) 2.25", "H5–H(l) 2.39"]}}, "notes": ["Ta(CH3)3Cl2* is bound differently on the clean face (Cl to 1 Al), so the two faces' values are of unlike states.", "The two faces' tops are bound in unlike ways, so their difference includes a change of path.", "In RPBE the reactant lies above the free molecule at this structure, so barriers and rates from that state mean little there."], "run_times": ["a search for a fragment's layers with the learned potential PET-MAD (172 atoms): 5,309 s on 16 vCPUs (AMD EPYC).", "anneals by molecular dynamics, and relaxations with a learned potential, and not DFT (124 atoms): 147 s on one shared H100.", "relaxations with a learned potential, and not DFT (124 atoms): 4 s on one shared H100.", "rev-vdW-DF2 relaxation of a slab in our DFT code, 5 runs (124 atoms): 135 to 448 s each on 16 vCPUs (AMD EPYC).", "rev-vdW-DF2 single point on a slab in our DFT code, with a search for lower electronic states, 3 runs (124 atoms): 40 to 398 s each on 16 vCPUs (AMD EPYC).", "a search for a fragment's poses with the learned potential PET-MAD (99 atoms): 643 s on 16 vCPUs (AMD EPYC).", "a search for a step's saddles with the learned potential PET-MAD, 2 runs (99 to 139 atoms): 2,083 to 4,863 s each on 16 vCPUs (AMD EPYC, Intel Xeon).", "a search for a fragment's poses among spectators with the learned potential PET-MAD (139 atoms): 609 s on 16 vCPUs (Intel Xeon).", "rev-vdW-DF2 search for a saddle and its ends in our DFT code, with the learned potential PET-MAD choosing the steps (139 atoms): 4,634 s on 16 vCPUs (AMD EPYC).", "r²SCAN+rVV10 single point on a slab in our DFT code, with a search for lower electronic states (124 atoms): 282 s on 16 vCPUs (Intel Xeon).", "optB88-vdW single point on a slab in our DFT code, with a search for lower electronic states (124 atoms): 262 s on 16 vCPUs (Intel Xeon).", "RPBE single point on a slab in our DFT code, with a search for lower electronic states (124 atoms): 87 s on 16 vCPUs (AMD EPYC).", "rev-vdW-DF2 relaxation of a held top in our DFT code, with the learned potential PET-MAD choosing the steps (139 atoms): 335 s on 16 vCPUs (AMD EPYC).", "rev-vdW-DF2 single point on a slab in our DFT code, with a search for lower electronic states (139 atoms): 177 s on 32 vCPUs (AMD EPYC).", "r²SCAN+rVV10 single point on a slab in our DFT code, with a search for lower electronic states (139 atoms): 1,145 s on 32 vCPUs (Intel Xeon).", "optB88-vdW single point on a slab in our DFT code, with a search for lower electronic states (139 atoms): 520 s on 32 vCPUs (Intel Xeon).", "RPBE single point on a slab in our DFT code, with a search for lower electronic states (139 atoms): 152 s on 32 vCPUs (AMD EPYC).", "rev-vdW-DF2 force constants of an adsorbate by finite differences in our DFT code, 3 runs (139 atoms): 995 to 1,093 s each on 16 vCPUs (AMD EPYC)."]}